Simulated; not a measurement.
{"formula": "Ti5Bi2", "space_group": "C2/m", "property": "relaxed structure and formation energy", "method": {"name": "r²SCAN", "program": "dft", "known_error": "On compounds other than oxides and halides in our tests, it missed measured formation enthalpies by 0.06 eV per atom and volumes by 1.6% on average. Its competing phases and elements may have used any of our builds. Put on one zero, their energies agreed within 0.13 meV per atom in nine of ten, but about one magnetic run in fifty ended in another state."}, "notes": ["A learned potential took the relaxation's first steps, and DFT finished it. No distortion of lower symmetry was looked for, except any that an order of spins or orbitals brings, so the crystal may be unstable against one.", "The values with spin–orbit coupling rest on a further run, with no atom moved and the spins started along c. All the others leave it out. In our tests on four compounds of Pb, formation energies lay 0.12 eV per atom below measured enthalpies on average without the coupling, and 0.03 below with it.", "The hull is built from a list of measured and predicted phases of these elements, in the same method. Most of those were relaxed by a learned potential and then loosely by DFT, which in a few left the potential's cell as it was.", "In our tests the cohesive energies of 22 transition metals missed by 0.4 eV per atom on average, and a compound carries its elements' errors in proportion.", "Without spin–orbit coupling, which lowers free atoms of Tl, Pb, Bi and Po, the cohesive energy is too high.", "The states at the Fermi level are averaged over about 0.1 eV.", "A label such as Ti1 counts that element's sites, in the structure's order.", "The formation energy is relative to ω-Ti (lower in r²SCAN than its usual form) and rhombohedral Bi.", "Our list of phases has no other structure of this formula, so none was compared.", "r²SCAN can give a metal moments that are too large, or that the real one lacks, and can choose the wrong order."], "values": {"formation_energy_eV_per_atom": -0.166, "energy_above_hull_meV_per_atom": 48, "cohesive_energy_eV_per_atom": 4.16, "band_gap_eV": 0.0, "states_at_fermi_level_per_eV_per_atom": 0.84, "unenhanced_sommerfeld_coefficient_mJ_per_K2_per_mol_of_atoms": 1.99, "density_g_per_cm3": 8.19, "volume_Å3_per_atom": 19.05, "magnetic_order": "antiferromagnetic", "kind_of_order_is_decided_in_this_method": true, "net_moment_μB_per_formula_unit": 0.0, "formation_energy_with_spin_orbit_eV_per_atom": -0.132, "band_gap_with_spin_orbit_eV": 0.0, "states_at_fermi_level_with_spin_orbit_per_eV_per_atom": 0.85, "dimensions_of_bonding": 3, "is_polar": false, "nearest_neighbours_Å": {"Ti–Ti": 2.81, "Ti–Bi": 2.93}, "neighbours": {"Ti1": "8 Ti (4 at 2.81, 2 at 3.21 and 2 at 3.24 Å) and 4 Bi at 2.93 Å [cuboctahedron]", "Ti2": "7 Ti at 2.93 to 3.43 Å and 5 Bi (2 at 2.98, 2 at 3.01 and 1 at 3.02 Å)", "Ti3": "8 Ti at 2.81 to 3.43 Å and 4 Bi (2 at 2.93, 1 at 3.06 and 1 at 3.09 Å)", "Bi": "11 Ti at 2.93 to 3.09 Å and 1 Bi at 3.51 Å"}, "lowest_mixture_of_other_formulas": [{"formula": "Ti3Bi", "space_group": "C2/m", "share_of_atoms": 0.571, "formation_energy_eV_per_atom": -0.189, "structure_is_from": "our own calculations"}, {"formula": "Ti2Bi", "space_group": "I4/mmm", "share_of_atoms": 0.429, "formation_energy_eV_per_atom": -0.248, "structure_is_from": "the Materials Project"}], "energy_above_that_mixture_meV_per_atom": 48}, "structure": {"cell": {"a": 9.838, "b": 3.748, "c": 7.275, "beta": 96.22}, "sites": [["Ti", "2a", 0, 0, 0], ["Ti", "4i", 0.14, 0, 0.4242], ["Ti", "4i", 0.3004, 0, 0.867], ["Bi", "4i", 0.4151, 0, 0.2749]], "relaxed_in": "r²SCAN", "before_relaxation": {"source": "a calculated one from the Alexandria database", "space_group": "C2/m", "cell": {"a": 9.92, "b": 3.743, "c": 7.284, "beta": 96.47}, "sites": [["Ti", "2a", 0, 0, 0], ["Ti", "4i", 0.1412, 0, 0.4237], ["Ti", "4i", 0.3017, 0, 0.867], ["Bi", "4i", 0.4149, 0, 0.2744]]}}, "notes_on_the_results": {"notes": ["The relaxed crystal is itself among the listed phases, one from Alexandria."]}, "run_times": {"relaxation_and_ground_state": ["The learned potential PET-MAD, first guess at the structure, which DFT may not use (7 atoms): 14 s on 4 vCPUs (AMD EPYC).", "r²SCAN single point, 2 runs (7 atoms): 14 s (72 k-points, spin-polarised) and 16 s (384 k-points, light settings) on 4 vCPUs (AMD EPYC).", "r²SCAN single point, 13 runs (spin-polarised): from 9 s (14 atoms, 192 k-points, light settings) to 75 s (28 atoms, 100 k-points, light settings) on 16 vCPUs, summing to 5.6 min.", "r²SCAN relaxation, 2 runs (spin-polarised, 5 steps): 18 s (7 atoms, 300 k-points) and 40 s (14 atoms, 160 k-points) on 16 vCPUs (AMD EPYC).", "r²SCAN single point with band energies (14 atoms, 384 k-points, bands at 445 k-points, spin-polarised): 2.0 min on 16 vCPUs (AMD EPYC).", "r²SCAN single point with density of states (14 atoms, 72 k-points, 576-point k-mesh for the density of states, spin-polarised): 36 s on 16 vCPUs (AMD EPYC).", "r²SCAN+SOC single point with density of states (14 atoms, 72 k-points, 576-point k-mesh for the density of states): 2.5 min on 16 vCPUs (AMD EPYC).", "Together these used 3.2 vCPU-hours."]}}